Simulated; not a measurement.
{"formula": "Ca3BiP", "space_group": "Pm-3m", "property": "Bader charges", "method": {"name": "r²SCAN+rVV10, with Bader's analysis of the density", "program": "our DFT code", "known_error": "In our tests on over 100 crystals, our DFT code's and VASP's mean charges of an element differed by 0.01 e in the median, and by about 0.3 e at most, in perchlorates, where our DFT code's match a calculation with all the electrons."}, "notes": ["A Bader charge is not an oxidation state: in a salt it's usually smaller, and in an alloy it also counts how the atoms share the space.", "Our own script averages the atoms' charges, and gives any maximum of the density on a bond between two like atoms of a non-metal or metalloid to those atoms.", "The values leave out spin–orbit coupling.", "The remaining notes are on the crystal's structure and ground state.", "The ground state's two gaps alone don't show whether spin–orbit coupling has inverted the bands.", "Without spin–orbit coupling, the gap in r²SCAN+rVV10 of a compound of Pb, Bi or Po can be far wider than the real one, as it is in PbTe and Bi₂Te₃.", "With spin–orbit coupling a gap in r²SCAN+rVV10 is usually too narrow, unless the bands are inverted, so it needn't be nearer the real one than the gap without."], "caution": "The crystal's structure or ground state is in some doubt; see the notes after the results.", "structure": {"cell": {"a": 5.386}, "sites": [["Ca", "3c", 0, 0.5, 0.5], ["Bi", "1a", 0, 0, 0], ["P", "1b", 0.5, 0.5, 0.5]], "relaxed_in": "r²SCAN+rVV10", "starting_structure": "a calculated one from the Materials Project"}, "values": {"mean_charges_e": {"Ca": 1.41, "Bi": -2.04, "P": -2.17}, "mean_basin_volumes_Å3": {"Ca": 16.3, "Bi": 70.0, "P": 37.3}}, "ground_state": {"method": "r²SCAN+rVV10", "program": "our DFT code", "energy_above_hull_meV_per_atom": 81, "magnetic_order": "none"}, "notes_on_the_results": {"notes": ["The remaining notes are on the crystal's structure and ground state.", "The crystal lies 81 meV per atom above another structure of this formula, one from OQMD in space group Pnma."]}, "run_times": {"this_property": ["Our DFT code, r²SCAN+rVV10 single point with Bader charges (5 atoms, 256 k-points): 6 s on 4 vCPUs (AMD EPYC)."]}}